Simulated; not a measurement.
{"formula": "Rb3BiNp2Te6", "space_group": "C2/m", "property": "orbital make-up of the electronic states", "method": {"name": "r²SCAN+rVV10, with Löwdin's projections of the states", "program": "our DFT code", "known_error": "In our tests on 61 crystals, our DFT code and VASP agreed within 0.05 eV on a centre and 1 point on a share nine times in ten, but another choice of orbitals often changes a share by 10 to 60% of itself, and typically moves a centre by 0.1 eV, or by 0.3 for an early metal's d and 0.7 for a metal's p."}, "notes": ["Our DFT code projects the states on free atoms' orbitals, made orthogonal by Löwdin's method, and our own script averages over energy, so counts and shares are approximate.", "A shell's centre is the mean energy of the middle 80% of its filled states, over all its element's atoms, and its marks are the means around their 10% and 90% points. Its count includes its share of the bonds, so a formally empty shell has one too.", "In reality the 5f states of Np are much changed by spin–orbit coupling and by correlation, which are left out, so their figures are only a rough guide.", "The shares of the highest filled and the lowest empty state are means over any states that are degenerate with them. Those within 0.3 eV can differ, since a flatter band nearby can outweigh that state.", "The rest of the states lies in shells that aren't named, such as most elements' outer s, or in no orbital, as between the atoms. Most metals' empty p shells aren't projected on, so their neighbours' counts and shares take in part of that weight.", "The d shell of Np is wide enough to take in part of the neighbours' states, so its weight in the filled states can be too high.", "These states are calculated without spin–orbit coupling, which would split Bi 6p, Rb 4p and Te 5p, and could mix or swap the make-up of the band edges.", "The remaining notes are on the crystal's structure and ground state.", "A partly filled 5f shell has several states in r²SCAN, and a calculation can end in one that is up to 0.1 eV per atom above the lowest, with another gap and another ranking of the magnetic orders.", "The ground state's moments on neptunium are the spins alone, without the orbital moments that spin–orbit coupling brings. The real moments on neptunium, and their order, may be quite different, or they may vanish.", "The ground state's band edges weren't searched for again with spin–orbit coupling, so its gap with that may be too wide. The ground state's two gaps alone don't show whether spin–orbit coupling has inverted the bands.", "With moments on an open 5f shell, the gap in r²SCAN+rVV10 was typically one to two thirds of HSE06's in our tests, both without spin–orbit coupling, which may narrow them.", "With spin–orbit coupling a gap in r²SCAN+rVV10 is usually too narrow, unless the bands are inverted, so it needn't be nearer the real one than the gap without.", "r²SCAN+rVV10 can choose the wrong magnetic order, or give one to a crystal that really has none."], "caution": "The crystal's structure or ground state is in some doubt; see the notes after the results.", "structure": {"cell": {"a": 7.967, "b": 13.865, "c": 8.836, "beta": 107.67}, "sites": [["Rb", "2a", 0, 0, 0], ["Rb", "4g", 0, 0.3332, 0], ["Bi", "2d", 0, 0.5, 0.5], ["Np", "4h", 0, 0.1662, 0.5], ["Te", "4i", 0.2364, 0, 0.706], ["Te", "8j", 0.2344, 0.3341, 0.7057]], "relaxed_in": "r²SCAN+rVV10", "starting_structure": "a calculated one from the Alexandria database"}, "values": {"filled_shells": {"Rb 4p": {"electrons_per_atom": 6.0, "centre_eV": -11.56, "lower_mark_eV": -11.7, "upper_mark_eV": -11.2}, "Bi 6s": {"electrons_per_atom": 2.0, "centre_eV": -10.95, "lower_mark_eV": -12.3, "upper_mark_eV": -4.9}, "Bi 6p": {"electrons_per_atom": 2.4, "centre_eV": null, "lower_mark_eV": null, "upper_mark_eV": -2.5}, "Np 6d": {"electrons_per_atom": 1.9, "centre_eV": null, "lower_mark_eV": null, "upper_mark_eV": -1.5}, "Np 5f": {"electrons_per_atom": 4.2, "centre_eV": -0.49, "lower_mark_eV": -1.4, "upper_mark_eV": -0.1}, "Te 5s": {"electrons_per_atom": 1.7, "centre_eV": -10.43, "lower_mark_eV": -11.5, "upper_mark_eV": -9.4}, "Te 5p": {"electrons_per_atom": 4.7, "centre_eV": -2.0, "lower_mark_eV": -3.5, "upper_mark_eV": -1.1}}, "shares_within_0.3_eV_of_the_valence_band_top_percent": {"Np 5f": 76, "Te 5p": 20, "Np 6d": 1, "Bi 6p": 1, "the rest": 1}, "shares_within_0.3_eV_of_the_conduction_band_bottom_percent": {"Np 5f": 72, "Np 6d": 11, "Bi 6p": 6, "Te 5p": 5, "the rest": 5}, "shares_of_the_highest_filled_state_percent": {"Np 5f": 64, "Te 5p": 30, "Np 6d": 3, "Bi 6p": 2, "the rest": 2}, "shares_of_the_lowest_empty_state_percent": {"Np 5f": 38, "Np 6d": 35, "Bi 6p": 11, "Te 5p": 6, "the rest": 10}}, "ground_state": {"method": "r²SCAN+rVV10", "program": "our DFT code", "energy_above_hull_meV_per_atom": 6, "magnetic_order": "antiferromagnetic"}, "notes_on_the_results": {"notes": ["Part of Bi 6p lies far down, among the s bands, which pull its lower mark down to −8.6 eV, and can pull its centre too, which comes out at −3.77 eV, so neither is given as a value.", "Part of Np 6d lies far down, among the s bands, which pull its lower mark down to −10.5 eV, and can pull its centre too, which comes out at −3.12 eV, so neither is given as a value.", "Energies are from the valence-band top, and states are counted down to −12 eV, or −17 for Rb 4p, Bi 6s, Bi 6p, Np 6d, Te 5s and Te 5p. A shell may have gaps between its marks, so its centre is a mean and needn't be a level. Weight in a distant band can pull a mark far out, and the centre too.", "The highest energy at which Rb 4p holds most of the states is −11.43 eV, and the next band begins 0.65 eV above that.", "The remaining notes are on the crystal's structure and ground state.", "In its magnetic order, a distortion strains the crystal by up to 0.5% and shifts atoms by up to 0.01 Å, which is averaged out in the structure that is given."]}, "run_times": {"this_property": ["Our DFT code, r²SCAN+rVV10 single point with density of states (24 atoms, 36 k-points, 240-point k-mesh for the density of states, spin-polarised): 24 min on 16 vCPUs (Intel Xeon)."]}}